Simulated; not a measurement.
{"formula": "Cs2NaErCl6", "space_group": "Fm-3m", "property": "band gap", "method": {"name": "HSE06, without phonons or spin–orbit coupling", "program": "our DFT code"}, "notes": ["Real 4f levels can lie within the gap, and absorb light below it.", "The remaining notes are on the crystal's structure and ground state.", "Er is calculated as trivalent, with its 4f electrons held in the core, so their moment and levels are left out. Its PAW file is pslibrary's, regenerated with an added f projector that was set by agreement with VASP."], "structure": {"cell": {"a": 10.59}, "sites": [["Cs", "8c", 0.25, 0.25, 0.25], ["Na", "4a", 0, 0, 0], ["Er", "4b", 0.5, 0.5, 0.5], ["Cl", "24e", 0.2555, 0, 0]], "relaxed_in": "r²SCAN+rVV10", "starting_structure": "a calculated one from the Materials Project"}, "values": {"band_gap_eV": 6.71, "gap_type": "direct", "valence_top_at": "Γ", "conduction_bottom_at": "Γ", "least_direct_gap_eV": 6.71}, "ground_state": {"method": "r²SCAN+rVV10", "program": "our DFT code", "energy_above_hull_meV_per_atom": 0, "band_gap_eV": 5.82, "magnetic_order_without_4f_moments": "none"}, "notes_on_the_results": {"on_the_method": {"known_error": "In our tests on 19 halides to which it gave over 6 eV, HSE06 was 2 eV narrower than the measured gap on average."}}, "run_times": {"this_property": ["Our DFT code, HSE06 single point with band energies (10 atoms, 16 k-points, bands at 2 k-points): 28 s on 16 vCPUs (AMD EPYC)."]}}